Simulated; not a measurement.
{"formula": "Ti3V3Sb2", "space_group": "R32", "property": "magnetocrystalline anisotropy and orbital moments", "method": {"name": "r²SCAN with spin–orbit coupling, in the projected form, by second variation, summed by tetrahedra, without the spins' canting", "program": "dft", "known_error": "On 20 ferromagnetic metals in our tests, given their measured structures and orders, it had the measured easy direction for 16 and the anisotropy constant within a factor of two for 10, but another order can reverse its sign. r²SCAN has no unique form for spins that can tilt. On 60 random magnets with small cells, in the DFT code but with smearing, older PAW data and coarser k-meshes, the spin–orbit part in its multicollinear form, which we trust less, differed from the projected form's by a median of 21%, and had the other sign for 6."}, "notes": ["The anisotropy is for 0 K, and includes the dipolar energy. We haven't tested the orbital moments against measurements.", "The remaining notes are on the crystal's structure and ground state.", "r²SCAN can give a metal moments that are too large, or that the real one lacks, and can choose the wrong order."], "caution": "The crystal's structure or ground state is in some doubt; see the notes after the results.", "values": {"anisotropy_constant_MJ_per_m3": 0.024, "anisotropy_energy_meV_per_magnetic_atom": 0.0066, "easy_axis": "[0.50 1 0.28]", "hard_axis": "[−0.28 −0.55 1]", "direction_is_clear_of_the_k_point_error": true, "orbital_moments_μB": {"spins along [0.50 1 0.28]": {"Ti": -0.002, "V": -0.013}, "spins along a": {"Ti": -0.002, "V": -0.013}}}, "structure": {"cell": {"a": 7.208, "c": 8.737}, "sites": [["Ti", "9d", 0.7497, 0, 0], ["V", "9e", 0.2531, 0, 0.5], ["Sb", "6c", 0, 0, 0.2519]], "relaxed_in": "r²SCAN", "starting_structure": "a calculated one from the Open Quantum Materials Database"}, "ground_state": {"method": "r²SCAN", "program": "dft", "energy_above_hull_meV_per_atom": 53, "magnetic_order": "antiferromagnetic"}, "notes_on_the_results": {"notes": ["In the calculated order, spins are opposed in all of the V–V pairs at 3.08 Å and in 2/3 at 3.16 Å. The real crystal's pattern can be another.", "Spin–orbit coupling is added to the collinear state by second variation. In r²SCAN the spin moments within atomic spheres are Ti ±0.14 and 0.00; V ±1.14 and ±1.09 μB.", "The easiest direction is [0.50 1 0.28]. Spins along a cost 0.0066 meV per magnetic atom more, and along [−0.28 −0.55 1], the hardest, 0.0095. The barrier between the first two is K = 0.0240 MJ/m³, to within about 0.0038 from the k-points and how they are summed. The order has less symmetry than the crystal, and this is for the domain whose spins are reversed by the shortest step along [1 2 −1] and kept by that along [211].", "In meV per magnetic atom, the energy along a less that along [0.50 1 0.28] is made of +0.0046 from spin–orbit coupling in second variation with smearing, −0.0016 from removing the smearing and +0.0035 from the dipolar fields between the atoms (without a sample's shape). Half the change in each element's spin–orbit energy is Ti +0.0000, V +0.0034, Sb +0.0012. That splits what two elements cause together equally between them, and would add up to the first part if second order were exact.", "Orbital moments are means over a site's atoms, projected on orthogonalised (Löwdin) atomic orbitals, in second variation, and positive where parallel to the atom's spin.", "The dipolar part is summed over the spin density of the run without spin–orbit coupling. It leaves out each atom's field on itself, taking an atom to be all the points that lie nearest to it.", "In its projected form, r²SCAN sees the spin density only along the direction that is being tested, so a tilt of the spins away from that direction has no exchange field. Symmetry lets the spins cant when they lie along some of these directions. The projected form leaves out the energy of that canting, which can exceed the whole anisotropy, and reverse its sign.", "The finest k-mesh has 1,152 points. The directions' energies are summed on it by tetrahedra, which have no smearing but converge more slowly with the k-mesh. The density, the spin and orbital moments and the elements' shares have a Gaussian smearing of 0.1 eV. The PAW data and the cutoff, of 429 eV, are the defaults of the DFT code.", "The remaining notes are on the crystal's structure and ground state.", "In its magnetic order, a distortion strains the crystal by up to 0.2%, which is averaged out in the structure that is given."]}, "run_times": {"this_property": ["r²SCAN single point (16 atoms, 144 k-points, spin-polarised): 75 s on 8 vCPUs (Intel Xeon).", "NumPy and SciPy, dipolar sum over the spin density: 9 s on 8 vCPUs (Intel Xeon).", "r²SCAN single point with force-theorem magnetic anisotropy, continued from the converged state (16 atoms, 144 k-points, 1,152-point k-mesh for the non-self-consistent bands, spin-polarised): 18 min on 8 vCPUs (Intel Xeon).", "Together these used 2.6 vCPU-hours."]}}